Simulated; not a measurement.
{"material": "amorphous Si₉₃Sr₇ oxynitride with 78% N", "family": "silicate glasses and oxynitrides", "design": {"base": "Si", "second": "Sr", "second_percent": 7, "third": null, "third_percent": 0, "fourth": null, "fourth_percent": 0, "nitrogen": 78}, "nominal_atomic_percent": {"N": 45.34, "O": 12.79, "Si": 38.94, "Sr": 2.93}, "method": "One cell of this glass, which learned potentials quenched from the melt and DFT then relaxed. One cell's values scatter about the glass's. Springs kept the hot anions from pairing. So fast a quench leaves more disorder than a real glass has, and the composition may really crystallise or unmix. VASP then calculated the cells in r²SCAN+rVV10 at one k-point, without spin. A cell counts as relaxed if no force is over 0.15 eV/Å. A learned potential proposes how the ions follow a strain or a field, and directions in which it slides are pinned. That can leave one cell's modulus a fifth too high. The moduli are Voigt's averages, an upper bound. Neighbours are counted within 1.32 times the cation's usual distance to its three nearest anions, and their means are over the cations. The mean bond length averages each kind of bond's median. The formation energy is from the elements' crystals and molecules, whose runs had their own cutoff and k-meshes, with no correction. The electrons' responses are plain r²SCAN's. The spectrum is of independent electrons on a finer mesh, with the empty bands raised by HSE06's shift. Tauc's line is fitted where α is 30,000 to 200,000 per cm, and no gap is given where it ends well below the cells' lowest transitions. The index is at 633 nm, from ε∞ in a finite field, with that spectrum's dispersion.", "check_against_measurements": {"summary": "Against measurements on dense films and bulk glasses of oxides and oxynitrides, this method's mean error, and its root-mean-square error in a change, were: density 1% low and 5% (45 cases); Young's modulus 18% low and 21% (29 cases); index 1% high and 3% (34 cases); dielectric constant κ 3% low and 37% (76 cases); Tauc gap 13% low and 23% (31 cases, and 1 with no value). Over amorphous materials of all sorts, they were 1% high and 2% for 50 bond lengths, and 1% high and 13% for 53 coordination numbers. No formation energy or thermal conductivity was compared.", "properties": {"density": {"bar": "met", "least_change_taken_as_resolved": "12%"}, "Young's modulus": {"bar": "missed, with an error in a change of 21% (23% among films), against a bar of 11% and 64% for predicting no change", "least_change_taken_as_resolved": "26%"}, "refractive index": {"bar": "missed, with an error in a change of 4.1% among films, against a bar of 3.5% and 19% for predicting no change", "least_change_taken_as_resolved": "7%"}, "dielectric constant κ": {"bar": "missed, with an error in a change of 37% (45% among films), against a bar of 15% and 90% for predicting no change", "least_change_taken_as_resolved": "45%"}, "Tauc gap": {"bar": "missed, with an error in a change of 23%, against a bar of 9% and 39% for predicting no change", "least_change_taken_as_resolved": "26%"}, "mean bond length": {"bar": "missed, with an error in a change of 2.7% among films, against a bar of 2% and 22% for predicting no change", "least_change_taken_as_resolved": "4%"}, "mean coordination number": {"bar": "missed, with an error in a change of 13% (15% among films), against a bar of 10% and 69% for predicting no change", "least_change_taken_as_resolved": "17%"}}}, "atoms_in_the_cell": {"N": 44, "O": 13, "Si": 38, "Sr": 3}, "density_g_per_cm3": 3.116, "youngs_modulus_gpa": 213.29, "mean_coordination": 4.22, "mean_bond_length_angstrom": 1.835, "formation_energy_ev_per_atom": -1.547, "static_dielectric_constant": 8.016, "refractive_index": 1.915, "tauc_gap_ev": 5.188, "bulk_modulus_gpa": 143.437, "shear_modulus_gpa": 85.168, "electronic_dielectric_constant": 3.58, "hse06_gap_between_levels_at_gamma_ev": 4.434, "failures": [], "structure_from_the_learned_potential": {"cubic_cell_side_angstrom": 10.476, "positions_angstrom": {"N": [[3.947, 1.646, 8.513], [3.746, 8.567, 5.384], [10.192, 7.722, 7.528], [8.648, 4.892, 1.562], [0.76, 4.121, 0.432], [0.854, 1.23, 9.844], [9.678, 2.64, 7.621], [1.992, 6.986, 3.911], [3.679, 4.452, 8.307], [3.034, 4.813, 2.598], [6.315, 8.871, 1.449], [5.054, 1.575, 2.659], [7.504, 2.512, 2.344], [2.235, 6.561, 9.595], [8.484, 1.36, 9.274], [2.374, 1.972, 1.712], [2.719, 9.493, 8.96], [0.985, 9.218, 5.327], [6.48, 2.631, 7.865], [8.45, 4.095, 4.17], [6.303, 2.323, 4.938], [8.078, 9.0, 3.635], [6.809, 6.34, 0.112], [10.38, 4.917, 6.048], [8.642, 1.065, 3.996], [4.684, 8.202, 10.278], [4.508, 5.986, 4.595], [8.903, 7.722, 1.747], [8.431, 0.043, 1.174], [9.812, 6.908, 4.351], [0.16, 10.284, 7.984], [10.094, 2.303, 1.771], [0.437, 4.643, 3.215], [0.754, 5.096, 8.301], [7.165, 6.299, 3.69], [5.808, 4.331, 2.563], [0.339, 8.796, 10.316], [3.397, 0.525, 4.079], [6.305, 7.54, 6.15], [6.078, 0.274, 9.88], [2.19, 6.373, 6.512], [5.573, 2.851, 0.142], [6.13, 10.191, 5.029], [8.181, 4.412, 9.186]], "O": [[1.784, 2.959, 6.941], [4.99, 9.731, 7.415], [2.728, 0.348, 6.592], [0.961, 6.611, 1.446], [4.016, 7.117, 8.073], [4.726, 6.696, 1.922], [6.366, 4.791, 6.071], [8.808, 9.761, 6.103], [3.824, 10.232, 1.189], [9.7, 6.491, 9.939], [0.616, 8.893, 2.685], [8.307, 8.99, 9.344], [4.243, 2.993, 6.172]], "Si": [[10.053, 1.294, 8.614], [5.934, 2.757, 1.761], [8.454, 7.385, 3.457], [10.111, 4.029, 1.781], [1.02, 2.188, 0.782], [5.75, 7.34, 0.847], [7.905, 10.174, 4.793], [3.659, 0.047, 7.9], [7.459, 4.788, 2.842], [7.793, 0.012, 9.999], [0.53, 6.254, 6.994], [7.888, 9.116, 1.944], [3.513, 0.91, 2.292], [3.173, 6.959, 5.162], [10.28, 9.289, 6.647], [9.828, 5.1, 4.48], [1.696, 5.77, 2.749], [8.754, 1.363, 2.2], [0.798, 5.604, 9.956], [0.678, 8.043, 4.101], [3.347, 3.009, 7.569], [1.165, 10.035, 9.411], [5.892, 3.21, 6.317], [0.071, 8.05, 1.39], [3.34, 7.914, 9.361], [2.872, 5.882, 8.046], [8.116, 2.922, 8.513], [5.247, 1.002, 4.28], [5.363, 8.911, 6.0], [8.157, 5.42, 0.0], [5.182, 9.698, 0.455], [5.546, 1.883, 9.262], [0.364, 3.783, 7.26], [9.673, 8.071, 9.198], [6.138, 6.234, 5.143], [7.754, 2.536, 4.086], [2.663, 9.888, 5.257], [4.54, 5.454, 2.943]], "Sr": [[6.17, 5.99, 8.239], [3.5, 4.092, 0.305], [2.355, 3.029, 4.252]]}}, "structure_relaxed_by_dft": {"cubic_cell_side_angstrom": 10.471, "positions_angstrom": {"N": [[3.943, 1.644, 8.511], [3.746, 8.567, 5.382], [10.171, 7.712, 7.521], [8.65, 4.89, 1.556], [0.769, 4.113, 0.439], [0.852, 1.233, 9.831], [9.664, 2.634, 7.605], [1.998, 6.988, 3.899], [3.691, 4.448, 8.298], [3.032, 4.793, 2.611], [6.317, 8.862, 1.445], [5.05, 1.579, 2.657], [7.506, 2.509, 2.333], [2.233, 6.56, 9.585], [8.476, 1.351, 9.261], [2.381, 1.987, 1.704], [2.722, 9.487, 8.959], [0.982, 9.215, 5.327], [6.474, 2.625, 7.858], [8.45, 4.102, 4.158], [6.299, 2.332, 4.927], [8.068, 9.004, 3.64], [6.806, 6.335, 0.104], [10.374, 4.91, 6.048], [8.635, 1.067, 3.995], [4.677, 8.19, 10.283], [4.509, 5.995, 4.595], [8.899, 7.718, 1.757], [8.428, 0.042, 1.172], [9.81, 6.912, 4.359], [0.161, 10.273, 7.977], [10.097, 2.3, 1.77], [0.438, 4.65, 3.219], [0.761, 5.089, 8.301], [7.161, 6.303, 3.692], [5.809, 4.328, 2.564], [0.331, 8.785, 10.304], [3.392, 0.524, 4.07], [6.304, 7.539, 6.157], [6.066, 0.275, 9.883], [2.19, 6.383, 6.511], [5.571, 2.853, 0.14], [6.118, 10.197, 5.031], [8.186, 4.403, 9.178]], "O": [[1.782, 2.953, 6.951], [4.991, 9.727, 7.416], [2.729, 0.35, 6.588], [0.958, 6.598, 1.435], [4.026, 7.104, 8.07], [4.716, 6.667, 1.907], [6.363, 4.79, 6.07], [8.795, 9.757, 6.109], [3.818, 10.221, 1.196], [9.688, 6.483, 9.929], [0.624, 8.887, 2.671], [8.294, 8.982, 9.346], [4.237, 2.975, 6.161]], "Si": [[10.047, 1.288, 8.599], [5.936, 2.756, 1.76], [8.449, 7.39, 3.469], [10.108, 4.028, 1.792], [1.026, 2.206, 0.77], [5.747, 7.332, 0.851], [7.892, 10.176, 4.799], [3.657, 0.046, 7.9], [7.454, 4.799, 2.833], [7.779, 0.01, 9.996], [0.53, 6.247, 6.986], [7.887, 9.114, 1.947], [3.51, 0.916, 2.289], [3.171, 6.96, 5.159], [10.265, 9.277, 6.644], [9.824, 5.108, 4.482], [1.702, 5.765, 2.747], [8.758, 1.358, 2.2], [0.799, 5.601, 9.958], [0.682, 8.043, 4.094], [3.348, 3.0, 7.564], [1.165, 10.028, 9.406], [5.89, 3.207, 6.31], [0.065, 8.043, 1.381], [3.344, 7.909, 9.352], [2.868, 5.875, 8.039], [8.105, 2.911, 8.505], [5.239, 1.012, 4.278], [5.363, 8.912, 5.998], [8.155, 5.412, 10.468], [5.175, 9.688, 0.46], [5.538, 1.878, 9.258], [0.359, 3.779, 7.261], [9.659, 8.063, 9.187], [6.138, 6.238, 5.143], [7.75, 2.543, 4.078], [2.661, 9.886, 5.252], [4.535, 5.443, 2.954]], "Sr": [[6.175, 5.987, 8.233], [3.53, 4.13, 0.304], [2.313, 3.003, 4.248]]}}, "run_times": ["melt and quench on the learned potential PET-MAD-S 1.6 (with VASP's single points, to correct its pressure), 6 runs (98 to 101 atoms): 2,548 to 4,538 s each on 4 vCPUs (Intel Xeon).", "r²SCAN+rVV10 relaxation in VASP, 6 runs (98 to 101 atoms): 161 to 359 s each on 16 vCPUs (AMD EPYC, Intel Xeon).", "r²SCAN response to a field in VASP, 4 runs (98 to 100 atoms): 556 to 1,049 s each on 16 vCPUs (AMD EPYC, Intel Xeon).", "r²SCAN+rVV10 force constants in VASP, 4 runs (98 to 100 atoms): 332 to 570 s each on 16 vCPUs (AMD EPYC, Intel Xeon).", "r²SCAN+rVV10 elastic constants in VASP, 6 runs (98 to 101 atoms): 431 to 634 s each on 16 vCPUs (AMD EPYC, Intel Xeon).", "HSE06 levels in VASP, 4 runs (98 to 100 atoms): 94 to 186 s each on 16 vCPUs (AMD EPYC, Intel Xeon).", "r²SCAN optical spectrum in VASP, 4 runs (98 to 100 atoms): 262 to 375 s each on 16 vCPUs (AMD EPYC, Intel Xeon)."]}